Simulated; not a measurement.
{"formula": "Mg6GaSn5", "space_group": "P2/m", "property": "orbital make-up of the electronic states", "method": {"name": "r²SCAN, with Löwdin's projections of the states", "program": "our DFT code", "known_error": "In our tests on 61 crystals, our DFT code and VASP agreed within 0.05 eV on a centre and 1 point on a share nine times in ten, but another choice of orbitals often changes a share by 10 to 60% of itself, and typically moves a centre by 0.1 eV, or by 0.3 for an early metal's d and 0.7 for a metal's p."}, "notes": ["Our DFT code projects the states on free atoms' orbitals, made orthogonal by Löwdin's method, and our own script averages over energy, so counts and shares are approximate.", "A shell's centre is the mean energy of the middle 80% of its filled states, over all its element's atoms, and its marks are the means around their 10% and 90% points. Its count includes its share of the bonds, so a formally empty shell has one too.", "Energies are from the Fermi level, and states are counted down to −17 eV. A shell may have gaps between its marks, so its centre is a mean and needn't be a level. Weight in a distant band can pull a mark far out, and the centre too.", "Densities of states are of both spins, and are converged to about 5%, except beside narrow peaks and in dips. Those at the Fermi level are averaged over about 0.1 eV, so beside a steep edge they take in its tail.", "The rest of the states lies in shells that aren't named, such as most elements' outer s, or in no orbital, as between the atoms. Most metals' empty p shells aren't projected on, so their neighbours' counts and shares take in part of that weight.", "These states are calculated without spin–orbit coupling, which would split Sn 5p.", "The remaining notes are on the crystal's structure and ground state.", "r²SCAN puts grey tin, the reference for Sn, about 0.1 eV per atom too far below white tin, the metal (against the real difference in Mehl et al., arXiv:2010.07168). So a metal's formation energy can be about 0.1 eV too high for each Sn atom, as our fit to measured intermetallics also finds, with a wide scatter. That changes its energy above the hull only where elemental Sn is a competing phase."], "structure": {"cell": {"a": 5.354, "b": 6.566, "c": 7.774, "beta": 95.02}, "sites": [["Mg", "2i", 0, 0.2441, 0], ["Mg", "4o", 0.3346, 0.245, 0.6748], ["Ga", "1d", 0.5, 0, 0], ["Sn", "1e", 0.5, 0.5, 0], ["Sn", "2m", 0.1727, 0, 0.3295], ["Sn", "2n", 0.1679, 0.5, 0.3361]], "relaxed_in": "r²SCAN", "starting_structure": "a calculated one from the Alexandria database"}, "values": {"filled_shells": {"Ga 4s": {"electrons_per_atom": 1.7, "centre_eV": -5.66, "lower_mark_eV": -8.7, "upper_mark_eV": -1.5}, "Ga 4p": {"electrons_per_atom": 2.7, "centre_eV": -2.95, "lower_mark_eV": -7.5, "upper_mark_eV": -0.5}, "Sn 5s": {"electrons_per_atom": 1.7, "centre_eV": -7.21, "lower_mark_eV": -9.8, "upper_mark_eV": -2.2}, "Sn 5p": {"electrons_per_atom": 3.3, "centre_eV": -3.08, "lower_mark_eV": -6.8, "upper_mark_eV": -0.7}}, "states_at_the_fermi_level_per_eV_per_atom": 0.37, "mean_states_per_eV_per_atom_in_ranges_from_the_fermi_level": {"−1.5 to 0 eV": 0.37, "−0.3 to 0 eV": 0.39, "0 to 0.3 eV": 0.38, "0 to 1.5 eV": 0.41}, "shares_at_the_fermi_level_percent": {"Sn 5p": 50, "Ga 4p": 11, "Sn 5s": 8, "Ga 4s": 2, "the rest": 30}, "states_at_the_fermi_level_per_eV_per_atom_of_its_element": {"Ga 4s": 0.089, "Ga 4p": 0.48, "Sn 5s": 0.07, "Sn 5p": 0.44}}, "ground_state": {"method": "r²SCAN", "program": "our DFT code", "energy_above_hull_meV_per_atom": 119, "magnetic_order": "none"}, "notes_on_the_results": {"notes": ["Within 1.5 eV of the Fermi level the density of states, per eV and atom and averaged over about 0.1 eV, is highest (0.46) at +0.95 eV. Within 1.5 eV of the Fermi level it is lowest (0.34) at −0.75 eV."]}, "run_times": {"this_property": ["Our DFT code, r²SCAN single point with density of states (12 atoms, 210 k-points, 1,170-point k-mesh for the density of states): 45 s on 16 vCPUs (AMD EPYC)."]}}